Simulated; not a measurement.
{"formula": "Eu2As6O11", "space_group": "P1", "property": "Mössbauer parameters", "of": {"nucleus": "151Eu"}, "method": {"name": "r²SCAN", "program": "dft", "known_error": "In our tests its isomer shifts missed 26 measured ones by 1.3 mm/s on average, of a range of 14."}, "notes": ["The parameters are for atoms at rest. Velocities are for the γ ray of 21.54 keV. The coupling is eQVzz, for the ground level's tabulated quadrupole moment Q of +903 mb (Stone, IAEA, INDC(NDS)-0833, 2021). A site's number counts its element's sites in the structure's order.", "The isomer shift is against EuF₃, from the density at the nucleus by a straight line that is fitted to the measured shifts of 26 sites. It spreads the shifts of Eu(II) about half as widely again as they are measured. For Eu(III) it has held only in oxides and a fluoride. Beside Cl and Br, r²SCAN left that ion partly divalent, and its shift 4 mm/s too low. We haven't compared this nucleus's calculated couplings with measured ones.", "Spin–orbit coupling is left out, which can move the gradients at and beside Eu. In our tests it moved some heavy elements' by next to nothing, and Bi's in Bi₂Se₃ by over half.", "The gradients are those of the magnetic state, whose order, uneven filling of the orbitals or slight distortion can give a site a gradient or an asymmetry that the structure's symmetry forbids.", "Where the asymmetry is near 1, the signs and Vzz's axis say little.", "The line was fitted to shifts from −13.6 to +0.8 mm/s, so one outside that range may be further off.", "The remaining notes are on the crystal's structure and ground state.", "r²SCAN can make the volume of a compound of divalent Eu 5% too small.", "r²SCAN puts europium's filled 4f states too high, so the real gap may be much wider than r²SCAN's.", "r²SCAN can choose the wrong magnetic order, or give one to a crystal that really has none."], "caution": "The crystal's structure or ground state is in some doubt; see the notes after the results.", "values": {"sites": {"Eu1": {"isomer_shift_mm_per_s": -12.9, "quadrupole_coupling_mm_per_s": 9.28, "Vzz_1e21_V_per_m2": 7.39, "asymmetry": 0.9, "Vzz_axis": "at 85° to its shortest bond (to O)"}, "Eu2": {"isomer_shift_mm_per_s": -13.7, "quadrupole_coupling_mm_per_s": -15.77, "Vzz_1e21_V_per_m2": -12.5, "asymmetry": 0.93, "Vzz_axis": "towards a neighbouring O"}}, "mean_isomer_shift_mm_per_s": -13.3}, "structure": {"cell": {"a": 5.195, "b": 6.857, "c": 8.93, "alpha": 69.66, "beta": 84.55, "gamma": 82.05}, "sites": [["Eu", "1a", 0, 0, 0], ["Eu", "1a", 0.4493, 0.624, 0.8461], ["As", "1a", 0.0391, 0.9189, 0.5451], ["As", "1a", 0.4713, 0.7034, 0.344], ["As", "1a", 0.4942, 0.1886, 0.2569], ["As", "1a", 0.5049, 0.1581, 0.7157], ["As", "1a", 0.9702, 0.4444, 0.1723], ["As", "1a", 0.9771, 0.4329, 0.6241], ["O", "1a", 0.0175, 0.6402, -0.0026], ["O", "1a", 0.1166, 0.9717, 0.7078], ["O", "1a", 0.1951, 0.7577, 0.2468], ["O", "1a", 0.2285, 0.2478, 0.1268], ["O", "1a", 0.2286, 0.3341, 0.7682], ["O", "1a", 0.3553, 0.77, 0.5252], ["O", "1a", 0.5146, 0.9607, 0.8956], ["O", "1a", 0.6283, 0.9469, 0.2356], ["O", "1a", 0.7098, 0.3382, 0.0995], ["O", "1a", 0.7299, 0.3157, 0.7703], ["O", "1a", 0.8851, 0.6768, 0.6583]], "relaxed_in": "r²SCAN", "starting_structure": "a guess, made by putting other elements into another crystal's structure, and relaxing or resizing it with learned potentials"}, "ground_state": {"method": "r²SCAN", "program": "dft", "energy_above_hull_meV_per_atom": 46, "magnetic_order": "ferromagnetic", "kind_of_order_is_decided_in_this_method": false}, "notes_on_the_results": {"notes": ["No hyperfine field is given, since in our tests at Eu and Gd its contact part was 3 to 8 times the whole measured field.", "The remaining notes are on the crystal's structure and ground state.", "The magnetic order is undecided, since the lowest states are too close to rank with confidence."]}, "run_times": {"this_property": ["r²SCAN single point with electric field gradients, 2 runs (19 atoms, spin-polarised): 6.1 min (300 k-points) and 8.2 min (648 k-points) on 16 vCPUs (Intel Xeon)."]}}